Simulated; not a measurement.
{"formula": "TiP2O7", "space_group": "P2_1", "property": "refractive index and optical absorption", "method": {"name": "r²SCAN by independent particles, moved to HSE06's gap, without excitons, local fields, phonons or spin–orbit coupling", "program": "dft", "known_error": "In our tests on 54 crystals with direct gaps over 1.2 eV, it missed the refractive index measured below the gap by 3% on average, while Abbe numbers were about a quarter too high, and absorption near the edge was often only half the measured."}, "notes": ["The onsets share the error of HSE06's gap. In our tests on 35 oxides of early transition metals to which it gave over 4 eV, HSE06's gap was always wider than the measured one, mostly an edge of absorption, by 1.0 eV on average.", "Coordinates of k are in the reciprocal axes of the conventional cell.", "The remaining notes are on the crystal's structure and ground state.", "In a wide-gap oxide of Ti, V, Nb, Ta, Mo or W, the gap in r²SCAN is typically 0 to 15% below the measured edge of absorption, by our tests."], "values": {"refractive_index_at_long_wavelengths": 1.76, "electronic_permittivity": 3.09, "refractive_index_at_589_nm": 1.8, "refractive_index_at_589_nm_by_polarisation": {"at 31° from c": 1.76, "along b": 1.81, "at 16° from a": 1.82}, "birefringence_at_long_wavelengths": 0.053, "birefringence_at_589_nm": 0.059, "abbe_number": 26, "onset_of_direct_absorption_at_1_per_μm_eV": 4.73, "onset_above_band_gap_eV": 0.09, "onset_of_direct_absorption_at_10_per_μm_eV": 4.86, "direct_absorption_at_589_nm_per_μm": 0, "efficiency_of_an_ideal_solar_cell_0.5_μm_thick_by_direct_absorption_percent": 0.0}, "structure": {"cell": {"a": 4.854, "b": 8.003, "c": 7.004, "beta": 105.71}, "sites": [["Ti", "2a", 0.2134, 0, 0.2304], ["P", "2a", 0.2412, 0.7401, 0.6129], ["P", "2a", 0.3899, 0.3157, 0.0039], ["O", "2a", 0.0219, 0.1849, 0.3277], ["O", "2a", 0.1495, 0.442, 0.9517], ["O", "2a", 0.1611, 0.847, 0.4276], ["O", "2a", 0.2815, 0.1399, 0.02], ["O", "2a", 0.4205, 0.8648, 0.779], ["O", "2a", 0.4191, 0.8238, 0.1353], ["O", "2a", 0.4335, 0.5932, 0.5983]], "relaxed_in": "r²SCAN", "starting_structure": "a calculated one from the Materials Project"}, "ground_state": {"method": "r²SCAN", "program": "dft", "energy_above_hull_meV_per_atom": 10, "magnetic_order": "none"}, "notes_on_the_results": {"notes": ["Every transition is moved up by 1.31 eV, which makes the least direct gap 4.73 eV, as in HSE06. The band gap in HSE06 is 4.64 eV, and without phonons nothing is absorbed between the two.", "The transition across r²SCAN's least direct gap, at the zone-boundary point k = (0, 0, 0.5), is weak: its Kane energy 2|p|²/m is 0.06 eV, as a mean over polarisations. No transition at that point up to 3.0 eV higher has a mean Kane energy of 1 eV.", "The polarisations' onsets lie close together: their spread, from where one reaches 1 per μm to where all do, is 0.07 eV.", "Up to 12 eV, the mean ε₂, smoothed by 0.1 eV, has peaks of 4.0 at 5.4 eV and 1.7 at 8.3 eV.", "The remaining notes are on the crystal's structure and ground state.", "The crystal lies 10 meV per atom above another structure of this formula, one built by analogy with a form of TiAs₂O₇, in space group P2_1/c."]}, "run_times": {"this_property": ["HSE06 single point with band energies (20 atoms, 24 k-points, bands at 5 k-points): 26 s on 16 vCPUs (AMD EPYC).", "r²SCAN single point with independent-particle optics (20 atoms, 60 k-points, 132 bands, k·p interpolation between the k-points): 93 s on 4 vCPUs (AMD EPYC).", "r²SCAN single point with independent-particle optics (20 atoms, 60 k-points, 1 k-point for the optics, 41 empty bands): 40 s on 4 vCPUs (AMD EPYC).", "Together these used 16 vCPU-minutes."]}}